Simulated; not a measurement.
{"formula": "PbTcI6", "space_group": "C2/m", "property": "relaxed structure and formation energy", "method": {"name": "r²SCAN+rVV10", "program": "dft", "known_error": "On crystals of molecules or chains in our tests, it missed measured formation enthalpies by 0.07 eV per atom and volumes by 3% on average. Its competing phases and elements may have used any of our builds. Put on one zero, their energies agreed within 0.13 meV per atom in nine of ten, but about one magnetic run in fifty ended in another state."}, "notes": ["The values with spin–orbit coupling rest on a further run, with no atom moved and the spins started along c. All the others leave it out. In our tests on four compounds of Pb, formation energies lay 0.12 eV per atom below measured enthalpies on average without the coupling, and 0.03 below with it.", "The hull is built from a list of measured and predicted phases of these elements, in the same method. Most of those were relaxed by a learned potential and then loosely by DFT, which in a few left the potential's cell as it was.", "In our tests the cohesive energies of 22 transition metals missed by 0.4 eV per atom on average, and a compound carries its elements' errors in proportion.", "Without spin–orbit coupling, which lowers free atoms of Tl, Pb, Bi and Po, the cohesive energy is too high.", "The density takes Tc's mass number as 98.", "A label such as I1 counts that element's sites, in the structure's order.", "The formation energy is relative to fcc Pb, hcp Tc and solid I₂.", "Our list of phases has no other structure of this formula, so none was compared.", "Technetium has no stable isotope, so this crystal is radioactive.", "Its gap is called direct or indirect in the zone of the magnetic cell, which is twice as large as the crystal's primitive cell and folds its bands.", "Without a U, the gap in r²SCAN+rVV10 of a compound with moments on an open d shell can be several times too narrow.", "With spin–orbit coupling a gap in r²SCAN+rVV10 is usually too narrow, so it needn't be nearer the real one than the gap without.", "r²SCAN+rVV10 can choose the wrong magnetic order, or give one to a crystal that really has none."], "caution": "Some of these results are doubtful; see the notes after them.", "structure": {"cell": {"a": 9.004, "b": 11.116, "c": 7.774, "beta": 113.75}, "sites": [["Pb", "2a", 0, 0, 0], ["Tc", "2c", 0, 0, 0.5], ["I", "4i", 0.2725, 0, 0.4267], ["I", "8j", 0.133, 0.1759, 0.7661]], "relaxed_in": "r²SCAN+rVV10", "before_relaxation": {"source": "a calculated one from the Alexandria database", "space_group": "C2/m", "cell": {"a": 9.394, "b": 12.047, "c": 7.8, "beta": 112.29}, "sites": [["Pb", "2a", 0, 0, 0], ["Tc", "2c", 0, 0, 0.5], ["I", "4i", 0.2596, 0, 0.4158], ["I", "8j", 0.1286, 0.1625, 0.7626]]}}, "values": {"formation_energy_eV_per_atom": -0.342, "energy_above_hull_meV_per_atom": 68, "cohesive_energy_eV_per_atom": 2.65, "band_gap_eV": 1.04, "gap_is_direct": false, "least_direct_gap_eV": 1.06, "density_g_per_cm3": 4.97, "volume_Å3_per_atom": 44.51, "magnetic_order": "antiferromagnetic", "kind_of_order_is_decided_in_this_method": true, "net_moment_μB_per_formula_unit": 0.0, "formation_energy_with_spin_orbit_eV_per_atom": -0.304, "band_gap_with_spin_orbit_eV": 0.93, "dimensions_of_bonding": 1, "is_polar": false, "nearest_neighbours_Å": {"Tc–I": 2.73, "Pb–I": 3.21}, "neighbours": {"Pb": "6 I (4 at 3.21 and 2 at 3.24 Å)", "Tc": "6 I (2 at 2.73 and 4 at 2.75 Å) [TcI₆ octahedron]", "I1": "1 Tc at 2.73 Å and 1 Pb at 3.24 Å (Tc–I–Pb 81°)", "I2": "1 Tc at 2.75 Å and 1 Pb at 3.21 Å (Tc–I–Pb 81°)"}, "shortest_distances_of_other_pairs_Å": {"Pb–Tc": 3.89}, "lowest_mixture_of_other_formulas": [{"formula": "TcI4", "space_group": "Pbca", "share_of_atoms": 0.625, "formation_energy_eV_per_atom": -0.215, "structure_is_by_analogy": true}, {"formula": "PbI2", "space_group": "P6_3mc", "share_of_atoms": 0.375, "formation_energy_eV_per_atom": -0.732, "structure_is_from": "the Materials Project"}], "energy_above_that_mixture_meV_per_atom": 68}, "notes_on_the_results": {"notes": ["DFT reaches this structure both by itself and after a learned potential has taken the relaxation's first steps. No distortion of lower symmetry was looked for, except any that an order of spins or orbitals brings, so the crystal may be unstable against one.", "Through its 6 I, Pb shares faces with 2 Tc. Through its 6 I, Tc shares faces with 2 Pb.", "The strongest bonds, judged by their lengths, form chains, and the shortest contact between those is I–I at 3.77 Å.", "Its band edges weren't searched for again with spin–orbit coupling, so its gap with that may be too wide."]}, "run_times": {"relaxation_and_ground_state": ["The learned potential PET-MAD, first guess at the structure, which DFT may not use (8 atoms): 11 s on 4 vCPUs (Intel Xeon).", "r²SCAN+rVV10 single point, 8 runs (8 atoms): from 9 s (30 k-points, light settings) to 24 s (42 k-points, spin-polarised, light settings) on 4 vCPUs, summing to 2.0 min.", "r²SCAN+rVV10 single point, 12 runs (spin-polarised, light settings): from 4 s (16 atoms, 18 k-points) to 20 s (16 atoms, 48 k-points) on 16 vCPUs, summing to 2.3 min.", "r²SCAN+rVV10 relaxation, 7 runs (spin-polarised): from 9 s (8 atoms, 18 k-points, 5 steps) to 48 s (16 atoms, 60 k-points, 5 steps) on 16 vCPUs (Intel Xeon), summing to 2.5 min.", "r²SCAN+rVV10 single point with band energies, 3 runs (16 atoms, spin-polarised): from 20 s (12 k-points, bands at 9 k-points) to 71 s (60 k-points, bands at 28 k-points) on 16 vCPUs (Intel Xeon), summing to 2.4 min.", "r²SCAN+rVV10+SOC single point with band energies (16 atoms, 12 k-points, bands at 9 k-points): 50 s on 16 vCPUs (Intel Xeon).", "Together these used 2.3 vCPU-hours."]}}